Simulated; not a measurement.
{"formula": "Sr4NiRe2O12", "space_group": "R-3m", "property": "infrared spectrum", "method": {"name": "r²SCAN+U (U = 2.4 eV on Ni), from the harmonic vibrations at Γ and the Born charges, with those charges from Berry phases, and with the electronic permittivity in HSE06", "program": "dft", "known_error": "In our tests of r²SCAN on 200 measured infrared and Raman lines of 41 crystals, half of the frequencies were within 1.6% and nine in ten within 7%, soft ones worst, but no intensity was compared with a measurement; none of those tests was on a magnet."}, "notes": ["In our tests HSE06's electronic permittivity was 5% below the measured one in MnO, and 7 to 25% below PBEsol+U's in four oxides.", "By symmetry, the optical modes are 7A1g + 9Eg, seen in Raman spectra alone; 7A2u + 9Eu, seen in infrared spectra alone; and 2A1u + 2A2g, seen in neither.", "Only a few kinds of bond are examined in naming a mode's motion, so it may also stretch others.", "The lines are at their harmonic, transverse frequencies, and a negative one is imaginary. Stability away from Γ wasn't calculated. Intensities are areas, averaged over directions and for a mole of the formula as it's written. A relative one has the largest as 100, and is null where symmetry forbids the line. Brackets give the direction of the field that is absorbed. Only the main shares of the kinetic energy are given.", "The values leave out spin–orbit coupling.", "The remaining notes are on the crystal's structure and ground state.", "In our tests on oxides of divalent Mn or Ni, the gap in r²SCAN with a U was mostly too narrow, by up to 1.8 eV.", "With spin–orbit coupling a gap in r²SCAN+U is usually too narrow, so it needn't be nearer the real one than the gap without.", "r²SCAN+U can choose the wrong magnetic order, or give one to a crystal that really has none."], "caution": "Some of these results are doubtful; see the notes after them.", "structure": {"cell": {"a": 5.525, "c": 26.781}, "sites": [["Sr", "6c", 0, 0, 0.1319], ["Sr", "6c", 0, 0, 0.292], ["Ni", "3a", 0, 0, 0], ["Re", "6c", 0, 0, 0.4206], ["O", "18h", 0.1594, 0.8406, 0.6231], ["O", "18h", 0.1622, 0.8378, 0.4563]], "relaxed_in": "r²SCAN+U (U = 2.4 eV on Ni)", "starting_structure": "a calculated one from the Open Quantum Materials Database"}, "values": {"infrared_active_lines": 16, "strongest_line_cm-1": null, "as_calculated_for_the_unstable_structure": {"strongest_line_cm-1": 314, "its_intensity_km_per_mol": 4294, "total_intensity_km_per_mol": 18183, "highest_polar_longitudinal_frequency_cm-1": 866, "lines": [{"frequency_cm-1": -99, "symmetry": "A2g", "relative_intensity": null, "raman_active": false, "kinetic_energy": "O 100%"}, {"frequency_cm-1": -35, "symmetry": "Eg", "relative_intensity": null, "raman_active": true, "kinetic_energy": "O 88%"}, {"frequency_cm-1": 96, "symmetry": "Eg", "relative_intensity": null, "raman_active": true, "kinetic_energy": "Sr 55%, Re 27%, O 18%"}, {"frequency_cm-1": 96, "symmetry": "A1g", "relative_intensity": null, "raman_active": true, "kinetic_energy": "Sr 82%, Re 17%"}, {"frequency_cm-1": 97, "symmetry": "Eu (⊥ c)", "relative_intensity": 5, "raman_active": false, "kinetic_energy": "Sr 64%, O 31%"}, {"frequency_cm-1": 107, "symmetry": "A2u (∥ c)", "relative_intensity": 14, "raman_active": false, "kinetic_energy": "Sr 66%, Re 19%"}, {"frequency_cm-1": 112, "symmetry": "A1u", "relative_intensity": null, "raman_active": false, "kinetic_energy": "O 100%"}, {"frequency_cm-1": 120, "symmetry": "Eu (⊥ c)", "relative_intensity": 11, "raman_active": false, "kinetic_energy": "O 65%, Sr 30%"}, {"frequency_cm-1": 121, "symmetry": "A1g", "relative_intensity": null, "raman_active": true, "kinetic_energy": "Sr 99%"}, {"frequency_cm-1": 123, "symmetry": "Eu (⊥ c)", "relative_intensity": 26, "raman_active": false, "kinetic_energy": "Sr 67%, O 19%"}, {"frequency_cm-1": 131, "symmetry": "Eg", "relative_intensity": null, "raman_active": true, "kinetic_energy": "Sr 100%"}, {"frequency_cm-1": 137, "symmetry": "Eg", "relative_intensity": null, "raman_active": true, "kinetic_energy": "Sr 43%, O 30%, Re 27%"}, {"frequency_cm-1": 145, "symmetry": "A2u (∥ c)", "relative_intensity": 0, "raman_active": false, "kinetic_energy": "Sr 92%"}, {"frequency_cm-1": 159, "symmetry": "A1g", "relative_intensity": null, "raman_active": true, "kinetic_energy": "Re 64%, Sr 18%, O 18%"}, {"frequency_cm-1": 194, "symmetry": "A2g", "relative_intensity": null, "raman_active": false, "kinetic_energy": "O 100%"}, {"frequency_cm-1": 242, "symmetry": "A1u", "relative_intensity": null, "raman_active": false, "kinetic_energy": "O 100%"}, {"frequency_cm-1": 249, "symmetry": "Eg", "relative_intensity": null, "raman_active": true, "kinetic_energy": "O 97%"}, {"frequency_cm-1": 250, "symmetry": "Eu (⊥ c)", "relative_intensity": 15, "raman_active": false, "kinetic_energy": "Ni 72%, O 26%"}, {"frequency_cm-1": 251, "symmetry": "A2u (∥ c)", "relative_intensity": 1, "raman_active": false, "kinetic_energy": "Ni 84%"}, {"frequency_cm-1": 266, "symmetry": "Eu (⊥ c)", "relative_intensity": 2, "raman_active": false, "kinetic_energy": "O 80%, Ni 15%"}, {"frequency_cm-1": 314, "symmetry": "Eu (⊥ c)", "relative_intensity": 100, "raman_active": false, "kinetic_energy": "O 67%, Re 32%"}, {"frequency_cm-1": 324, "symmetry": "A2u (∥ c)", "relative_intensity": 48, "raman_active": false, "kinetic_energy": "O 71%, Re 28%"}, {"frequency_cm-1": 335, "symmetry": "Eg", "relative_intensity": null, "raman_active": true, "kinetic_energy": "O 72%, Re 26%"}, {"frequency_cm-1": 432, "symmetry": "A1g", "relative_intensity": null, "raman_active": true, "kinetic_energy": "O 89%"}, {"frequency_cm-1": 448, "symmetry": "Eu (⊥ c)", "relative_intensity": 0, "raman_active": false, "kinetic_energy": "O 100%"}, {"frequency_cm-1": 454, "symmetry": "Eg", "relative_intensity": null, "raman_active": true, "kinetic_energy": "O 100%"}, {"frequency_cm-1": 461, "symmetry": "A2u (∥ c)", "relative_intensity": 0, "raman_active": false, "kinetic_energy": "O 98%"}, {"frequency_cm-1": 461, "symmetry": "A1g", "relative_intensity": null, "raman_active": true, "kinetic_energy": "O 100%"}, {"frequency_cm-1": 592, "symmetry": "Eg", "relative_intensity": null, "raman_active": true, "kinetic_energy": "O 100%", "motion": "stretches Re–O"}, {"frequency_cm-1": 639, "symmetry": "Eu (⊥ c)", "relative_intensity": 60, "raman_active": false, "kinetic_energy": "O 99%", "motion": "stretches Re–O"}, {"frequency_cm-1": 667, "symmetry": "A2u (∥ c)", "relative_intensity": 68, "raman_active": false, "kinetic_energy": "O 95%", "motion": "stretches Re–O"}, {"frequency_cm-1": 683, "symmetry": "Eg", "relative_intensity": null, "raman_active": true, "kinetic_energy": "O 95%", "motion": "stretches Re–O"}, {"frequency_cm-1": 697, "symmetry": "Eu (⊥ c)", "relative_intensity": 72, "raman_active": false, "kinetic_energy": "O 94%", "motion": "stretches Re–O"}, {"frequency_cm-1": 794, "symmetry": "A1g", "relative_intensity": null, "raman_active": true, "kinetic_energy": "O 93%", "motion": "stretches Re–O"}, {"frequency_cm-1": 859, "symmetry": "A2u (∥ c)", "relative_intensity": 2, "raman_active": false, "kinetic_energy": "O 99%", "motion": "stretches Re–O"}, {"frequency_cm-1": 867, "symmetry": "A1g", "relative_intensity": null, "raman_active": true, "kinetic_energy": "O 100%", "motion": "stretches Re–O"}]}}, "ground_state": {"method": "r²SCAN+U", "program": "dft", "energy_above_hull_meV_per_atom": 0, "magnetic_order": "ferromagnetic", "kind_of_order_is_decided_in_this_method": false}, "notes_on_the_results": {"notes": ["No line or strength counts as a value, since the structure is unstable.", "The Born charges, as means over directions and each element's atoms, are 2.74 for Sr, 2.50 for Ni, 7.48 for Re and −2.37 for O. A line's dipole needn't follow from the mean Born charges, since their principal values run from −4.12 to −1.50 for O.", "An imaginary frequency means that in r²SCAN+U the crystal would distort along that vibration. Moving the atoms along the vibration at 99i cm⁻¹ would lower the space group to R-3.", "The remaining notes are on the crystal's structure and ground state.", "The magnetic order is undecided, since the lowest states are too close to rank with confidence."]}, "run_times": {"this_property": ["r²SCAN+U finite-difference Γ-point phonons with their ground state (19 atoms, 64 k-points, spin-polarised): 2.3 min on 16 vCPUs (AMD EPYC).", "r²SCAN+U single point with Berry-phase polarisation, 16 runs (19 atoms, 6×6×6 k-mesh, spin-polarised): 14 to 67 s each on 16 vCPUs (AMD EPYC), summing to 9.7 min.", "HSE06 single point (19 atoms, 25 k-points, spin-polarised): 24 s on 16 vCPUs (AMD EPYC).", "HSE06 DFPT permittivity and Born charges with their ground state (19 atoms, 25 k-points, further k-points of its own for the field's response, spin-polarised): 5.5 min on 32 vCPUs (AMD EPYC).", "Together these used 6.2 vCPU-hours."]}}